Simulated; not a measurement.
{"formula": "In4Se3", "space_group": "Pnnm", "property": "point defect", "of": {"defect": "F on Se's site", "site": ["Se", "4g", 0.3432, 0.4241, 0]}, "method": {"name": "HSE06 supercell at one k-point, with the atoms held where r²SCAN+rVV10 left them after a search in PBEsol, and corrected for its size", "program": "VASP 6.6.1, with our DFT code for the band gap and the permittivities, and pydefect 0.10.1 for the correction", "known_error": "Twenty donors' levels were 0.13 eV from measured ones on average, but the eight deeper than 0.1 eV were 0.3 off and the worst 1.2."}, "notes": ["Only the nearest neighbours are listed, so longer bonds may be left out.", "A shallow level's depth isn't the hybrid's own, since the model takes its mass and permittivity from the study in r²SCAN."], "caution": "Some of these results are doubtful; see the notes after them.", "values": {"host_band_gap_eV": 0.6, "stable_charges": [1, 0], "transition_levels": [{"charges": "+1/0", "above_valence_band_eV": 0.6, "below_conduction_band_eV": 0.0, "kind": "shallow donor"}]}, "structure": {"cell": {"a": 12.369, "b": 15.302, "c": 4.099}, "sites": [["In", "4g", 0.0251, 0.1865, 0], ["In", "4g", 0.1048, 0.4253, 0], ["In", "4g", 0.1434, 0.0327, 0], ["In", "4g", 0.1607, 0.7099, 0], ["Se", "4g", 0.3432, 0.4241, 0], ["Se", "4g", 0.3484, 0.0957, 0], ["Se", "4g", 0.3609, 0.7704, 0]], "relaxed_in": "r²SCAN+rVV10", "starting_structure": "a calculated one from the Materials Project"}, "ground_state": {"method": "r²SCAN+rVV10", "program": "our DFT code", "energy_above_hull_meV_per_atom": 9, "magnetic_order": "none"}, "notes_on_the_results": {"notes": ["Charges from +1 to −1 were calculated, in a supercell of 84 atoms whose images lie 12.3 Å apart. There, at one mean-value k-point, away from Γ, VASP relaxed 15 defect structures with PBEsol, and then, with r²SCAN+rVV10, the best at each charge that the defect held. A relaxation stops, often at its first step in the second functional, once it is predicted to gain under 4 meV more in the first or 8 meV in the second, and that gain is counted. One that runs out of steps may have up to 50 meV left. The size correction (after Kumagai and Oba) uses a static permittivity of 22 to 31 by axis, from our DFT code's perturbation theory with r²SCAN. That functional gives this crystal a direct gap of only 0.44 eV, so the permittivity is a rough one, from a coarse k-mesh that avoids the points of high symmetry. Of three sites it is on the one that is lowest at a charge of +1, by 0.26 and 0.27 eV in PBEsol. Its other charges were started only there, and on another site its levels may differ.", "VASP then ran HSE06 on three of the defect's structures and on the perfect cell, with the atoms held. Those are the states that were stable in r²SCAN or might become so, and the hybrid hasn't tested any other charge. The valence-band top is the perfect cell's highest level, moved by r²SCAN's step from its k-point to the true top, and the gap of 0.6 eV is HSE06's by our DFT code.", "As the Fermi level rises through the gap, the defect's charge goes from +1 to 0. (+1/0) is shallow: no deeper state of its electron was found, and a hydrogen-like model with a calculated band mass of 0.18 free-electron masses binds it by under 0.01 eV. No negative state was found to be stable in the gap (though the crossing (+1/−1) lies only 0.26 eV inside the conduction band).", "Counting from the valence-band top, the study from r²SCAN+rVV10's energies, in the same gap, has (+1/0) shallow, under 0.01 eV from the conduction-band bottom by a hydrogen-like model.", "At a charge of +1, it has 2 In at 2.21 Å, where Se had 3 In at 2.64 to 2.95 Å (of which 1 In is now 3.51 Å away), and lies 0.8 Å off the site.", "The remaining notes are on the crystal's structure and ground state.", "In r²SCAN+rVV10, a gap as narrow as this crystal's is often half the real one, or less."]}, "run_times": {"this_property": ["Our DFT code, r²SCAN single point (28 atoms, 12 k-points): 23 s on 4 vCPUs (AMD EPYC).", "Our DFT code, r²SCAN single point (28 atoms, 60 k-points): 19 s on 16 vCPUs (AMD EPYC).", "Our DFT code, r²SCAN single point with band energies, 4 runs (28 atoms, 32 k-points): from 16 s (bands at 7 k-points) to 42 s (bands at 70 k-points) on 16 vCPUs (AMD EPYC), summing to 95 s.", "Our DFT code, r²SCAN single point with band energies (28 atoms, 24 k-points, bands at 4 k-points): 49 s on 4 vCPUs (Intel Xeon Platinum 8488C).", "Our DFT code, HSE06 single point with band energies (28 atoms, 12 k-points, bands at 3 k-points): 3.5 min on 32 vCPUs (Intel Xeon).", "Our DFT code, r²SCAN DFPT permittivity and Born charges with their ground state (28 atoms, 12 k-points): 12 min on 16 vCPUs (AMD EPYC).", "Our DFT code, r²SCAN DFPT Γ-point phonons with their ground state (28 atoms, 12 k-points): 4.1 min on one H100 GPU.", "pydefect, finite-size charge corrections, 15 runs: 2 s each on 4 vCPUs, summing to 30 s.", "Its runs, timed or not, include those on the perfect crystal, and the semilocal search for the defect's structures."]}}